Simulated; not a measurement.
{"formula": "Ba2CdTe3", "space_group": "Pnma", "property": "spin–orbit splittings at the band edges", "method": {"name": "r²SCAN with spin–orbit coupling", "program": "dft", "known_error": "In our tests on 11 semiconductors with no atom heavier than tellurium, r²SCAN's split-off energies were typically 5% under the measured ones (in Carrier and Wei, arXiv:cond-mat/0403409), while its gaps are usually too narrow, and its spin splittings have had only one test against measurement (Sakano et al., arXiv:1205.3005)."}, "notes": ["The bands, and so the gap, were made self-consistent with spin–orbit coupling, with no atom moved.", "The crystal has an inversion, which with time reversal keeps every level twofold, so no band's spins are split.", "The remaining notes are on the crystal's structure and ground state.", "The gap in r²SCAN+rVV10 is typically 20 to 30% too narrow, by our tests.", "With spin–orbit coupling a gap in r²SCAN+rVV10 is usually too narrow, so it needn't be nearer the real one than the gap without."], "caution": "Some of these results are doubtful; see the notes after them.", "structure": {"cell": {"a": 9.846, "b": 4.761, "c": 19.136}, "sites": [["Ba", "4c", 0.0734, 0.25, 0.2133], ["Ba", "4c", 0.2463, 0.25, 0.9616], ["Cd", "4c", 0.1301, 0.25, 0.6357], ["Te", "4c", 0.0115, 0.25, 0.403], ["Te", "4c", 0.1936, 0.25, 0.7794], ["Te", "4c", 0.3872, 0.25, 0.5714]], "relaxed_in": "r²SCAN+rVV10", "starting_structure": "a measured one from the Crystallography Open Database"}, "values": {"r²SCAN_gap_without_the_coupling_eV": 1.83, "r²SCAN_gap_with_the_coupling_eV": 1.61, "valence_top_at": "Γ", "conduction_bottom_at": "Γ", "valence_spin_splitting_meV": 0, "valence_spin_splitting_coefficient_α_eV_Å": 0, "conduction_spin_splitting_meV": 0, "conduction_spin_splitting_coefficient_α_eV_Å": 0}, "ground_state": {"method": "r²SCAN+rVV10", "program": "dft", "energy_above_hull_meV_per_atom": 0, "magnetic_order": "none"}, "notes_on_the_results": {"notes": ["Without the coupling, the valence edge at Γ has three levels within 204 meV. With it, the second pair of levels there lies 111 meV lower than the first, and the third 380 meV lower. The closest fit to one threefold level has a split-off energy of 284 meV. That doesn't count as a value, since without the coupling another level lies only 94 meV beyond them, and may be among those pairs.", "Without the coupling, the conduction edge isn't a threefold level that lies clear of the other bands, so it gets no split-off energy.", "The remaining notes are on the crystal's structure and ground state.", "The ground state's band edges weren't searched for again with spin–orbit coupling, so its gap with that may be too wide."]}, "run_times": {"this_property": ["r²SCAN single point, 2 runs (24 atoms): 17 s (12 k-points) and 48 s (40 k-points) on 4 vCPUs.", "r²SCAN single point with band energies, 2 runs (24 atoms, 12 k-points): 17 s (bands at 4 k-points) and 87 s (bands at 36 k-points) on 4 vCPUs.", "r²SCAN+SOC single point with band energies (24 atoms, 12 k-points, with a search for the band edges over many further k-points): 41 s on 16 vCPUs (AMD EPYC).", "Together these used 22 vCPU-minutes."]}}